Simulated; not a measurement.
{"formula": "Ti2Ni2InSb", "space_group": "I-42d", "property": "Seebeck coefficient against doping and temperature", "of": {"carriers": "electrons"}, "method": {"name": "Boltzmann equation at a constant relaxation time, on r²SCAN's bands with spin–orbit coupling", "program": "The DFT code and BoltzTraP2 26.3.1", "known_error": "In our tests on 18 doped crystals with gaps under 1 eV in r²SCAN, it missed 76 measured coefficients by 24 μV/K in the median, and nine in ten by under 100."}, "notes": ["BoltzTraP2 interpolated the bands from 221 k-points that symmetry leaves distinct, and misses further points near the edges by about 1 meV.", "In an intermetallic compound of a transition metal, HSE06 can make the gap far too wide.", "The undoped values hang on the gap, and the coefficient above all on the assumption that electrons and holes have the same relaxation time. At 300 K they hold only for a perfect crystal, since a real one's defects can outnumber so few carriers. At 300 K the coefficient can be tens of μV/K off, since the sums count no state over 18 kT from the Fermi level.", "Each mass is that of one parabolic band with as many electrons and the same conductivity or Seebeck coefficient. Those are of the electrons alone, and count the undoped crystal's own among them.", "The values without an axis are for grains of all orientations side by side.", "While one sign of carrier conducts, the coefficient depends on how the relaxation time changes with energy, and not on its length. The second set of values has scattering in proportion to the density of states, which in doped crystals missed measurements by more, nearly always falling short, and sometimes had the wrong sign.", "Doping only moves the Fermi level in the static crystal's bands, which is crude at 10²¹ per cm³. Phonon drag and polarons are left out, and whether the crystal can be so doped or so heated isn't calculated.", "The remaining notes are on the crystal's structure and ground state.", "In an intermetallic compound, boride, carbide or silicide of a transition metal, the gap in r²SCAN can be too wide as well as too narrow."], "caution": "Some of these results are doubtful; see the notes after them.", "structure": {"cell": {"a": 5.901, "c": 11.818}, "sites": [["Ti", "8c", 0, 0, 0.2461], ["Ni", "8d", 0.2599, 0.25, 0.125], ["In", "4a", 0, 0, 0], ["Sb", "4b", 0, 0, 0.5]], "relaxed_in": "r²SCAN", "starting_structure": "a calculated one from the Open Quantum Materials Database"}, "values": {"net_doping_per_cm3": [1e+18, 1e+19, 1e+20, 1e+21], "seebeck_coefficient_microvolt_per_K": {"300 K": [-603, -406, -214, -63], "600 K": [-233, -444, -294, -118], "900 K": [-136, -186, -307, -158]}, "seebeck_coefficient_with_scattering_by_density_of_states_microvolt_per_K": {"300 K": [-538, -343, -167, -35], "600 K": [-399, -420, -244, -75], "900 K": [-269, -286, -274, -107]}, "seebeck_coefficient_by_axis_microvolt_per_K": {"a": {"300 K": [-599, -402, -212, -66], "600 K": [-213, -443, -296, -122], "900 K": [-121, -174, -309, -163]}, "c": {"300 K": [-610, -412, -217, -57], "600 K": [-272, -447, -289, -109], "900 K": [-168, -212, -304, -149]}}, "conductivity_over_relaxation_time_1e18_per_ohm_m_s": {"300 K": [0.029, 0.29, 2.9, 26], "600 K": [0.12, 0.3, 2.7, 25], "900 K": [1.0, 1.1, 2.7, 23]}, "conductivity_over_relaxation_time_by_axis_1e18_per_ohm_m_s": {"a": {"300 K": [0.029, 0.29, 2.8, 26], "600 K": [0.12, 0.29, 2.6, 24], "900 K": [1.0, 1.1, 2.7, 23]}, "c": {"300 K": [0.031, 0.31, 3.1, 28], "600 K": [0.12, 0.32, 2.9, 25], "900 K": [1.0, 1.1, 2.8, 22]}}, "undoped_seebeck_coefficient_microvolt_per_K": {"300 K": -223, "600 K": -142, "900 K": -130}, "undoped_seebeck_coefficient_with_scattering_by_density_of_states_microvolt_per_K": {"300 K": -660, "600 K": -362, "900 K": -267}, "undoped_seebeck_coefficient_by_axis_microvolt_per_K": {"a": {"300 K": -197, "600 K": -119, "900 K": -115}, "c": {"300 K": -273, "600 K": -188, "900 K": -162}}, "undoped_conductivity_over_relaxation_time_1e18_per_ohm_m_s": {"300 K": 0.00023, "600 K": 0.11, "900 K": 1.0}, "undoped_conductivity_over_relaxation_time_by_axis_1e18_per_ohm_m_s": {"a": {"300 K": 0.00023, "600 K": 0.11, "900 K": 1.0}, "c": {"300 K": 0.00024, "600 K": 0.11, "900 K": 1.0}}, "undoped_carriers_of_each_sign_per_cm3": {"300 K": 4900000000000000.0, "600 K": 2.6e+18, "900 K": 2.8e+19}, "fermi_level_above_the_conduction_band_bottom_eV": {"300 K": [-0.11, -0.05, 0.02, 0.15], "600 K": [-0.22, -0.16, -0.04, 0.14], "900 K": [-0.22, -0.2, -0.11, 0.11]}, "conductivity_mass_in_electron_masses": {"300 K": [0.96, 0.96, 0.97, 1.1], "600 K": [1.0, 1.0, 1.0, 1.1], "900 K": [1.1, 1.1, 1.1, 1.2]}, "seebeck_mass_in_electron_masses": {"300 K": [2.3, 2.3, 2.3, 2.1], "600 K": [2.3, 2.3, 2.3, 2.2], "900 K": [2.2, 2.2, 2.2, 2.2]}, "highest_power_factor_over_relaxation_time_1e10_W_per_m_K2_s": {"300 K": 15, "600 K": 36, "900 K": 56}, "doping_at_that_power_factor_per_cm3": {"300 K": 3e+20, "600 K": 6e+20, "900 K": 1e+21}, "seebeck_coefficient_at_that_power_factor_microvolt_per_K": {"300 K": -144, "600 K": -154, "900 K": -158}, "gap_of_these_bands_eV": 0.53}, "ground_state": {"method": "r²SCAN", "program": "dft", "energy_above_hull_meV_per_atom": 0, "magnetic_order": "none"}, "notes_on_the_results": {"notes": ["The undoped crystal's own electrons and holes change the coefficient by 10 μV/K or more up to 10¹⁹ per cm³ at 600 K and up to 10²⁰ at 900 K, and the second set's often at heavier doping and lower temperature too. Those values hang on the gap, and on giving electrons and holes the same relaxation time. HSE06 gives these bands a gap of 0.60 eV.", "The bands have a gap of 0.53 eV, against a gap of 0.53 eV without spin–orbit coupling.", "Within 0.3 eV of their bottom, the conduction bands have minima at Γ (one valley), at the zone-boundary point k = (0, 0, 1) (one valley, shared by 2 bands, 0.02 eV higher) and at a point near k = (0.01, 0, 0.68) (2 valleys, 0.22 eV higher). Here k is in the reciprocal axes of the conventional cell. Valleys with a barrier of under 15 meV between them count as one.", "The highest power factor is sought among the dopings of 10¹⁷ to 10²¹ per cm³ that give the coefficient the carriers' own sign, and leave the Fermi level within 0.5 eV of the gap. At 900 K it is still rising at one of those limits.", "The remaining notes are on the crystal's structure and ground state.", "An estimate puts this formula's other structure higher. It rests on a stored DFT result in the DFT code's r²SCAN."]}, "run_times": {"this_property": ["r²SCAN+SOC single point with band energies, 3 runs (12 atoms, 5×5×5 k-mesh): from 25 s (bands at 27 k-points) to 57 s (bands at 117 k-points) on 16 vCPUs (AMD EPYC), summing to 2.2 min.", "BoltzTraP2, band interpolation and Boltzmann transport (12 atoms, 34 bands, 221 irreducible k-points): 10 s on 4 vCPUs (AMD EPYC).", "BoltzTraP2, band interpolation and search for valleys (12 atoms, 34 bands, 221 irreducible k-points): 3 s on 4 vCPUs (AMD EPYC).", "Together these used 36 vCPU-minutes."]}}